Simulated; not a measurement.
{"material": "amorphous Zr₀.₈Ta₀.₂O₂.₁ on Si₃Ge", "family": "amorphous insulators on silicon, germanium and other cubic channels", "design": {"channel": "Si3Ge", "host": "Zr", "guest": "Ta", "share": 0.2, "nitrogen": 0}, "what": "one cell of amorphous Zr₀.₈Ta₀.₂O₂.₁", "formula": "Ta6Zr24O63", "method": "Quenched from the melt with the learned potential PET-MAD, which also gave the vibrations, and relaxed with its cell in r²SCAN (our DFT code). The gap with vibrations is from one snapshot, so its difference from the gap at rest is noisy. A gap is at Γ. It passes over one filled level for every 20 anions, and up to as many empty ones that are spread over fewer than ten atoms. The optical permittivity is from r²SCAN in VASP.", "check_against_measurements": {"summary": "This method failed its check, against internal photoemission from one group on 12 channels and photoemission from seven groups on silicon. Between channels, a change in the insulator's conduction edge over the channel's valence edge was 0.68 eV off (root mean square), where 0.5 was allowed and predicting no change gives 0.70. A change of insulator was 0.69 eV off for electrons, against 0.64, and 0.87 for holes, against 0.92. Without silica, both were about twice as far off as predicting no change. Against internal photoemission, the conduction edges of insulators other than silica lay 0.5 eV too low on silicon, on average, and 0.5 eV too high on germanium. Barriers for holes were 0.7 eV too high on average, and Al₂O₃'s and HfO₂'s on silicon 0.9 to 2.3 eV too high. Nine of the alloy channels weren't compared, SiGe among them. The channel's gap, which the barrier for electrons subtracts, is unchecked, as are the density, the permittivity and the bonds.", "properties": {}}, "caveats": ["By our own rule, a cell is partly crystallised if its cations' strongest Bragg peak is over half a perfect crystal's. Glassy ones have 0.15 to 0.4 of it, and some lie between.", "The hybrid's gaps of these glasses can miss those of real films by about 2 eV either way. Silica's is 9.9 eV against a measured 8.9 (Afanas'ev and Stesmans, 2000)."], "quench_ps": 13.8, "partly_crystallised": false, "density_g_cm3": 5.498, "optical_permittivity_zz": 4.2, "gap_ev": {"r2scan": 4.154, "hse06": 5.221, "dielectric_dependent_pbe0": 5.88, "dielectric_dependent_pbe0_with_vibrations": 5.813}, "cations": {"Ta": {"anions_around": 5.5, "median_bond_angstrom": 1.96}, "Zr": {"anions_around": 6.375, "median_bond_angstrom": 2.126}}, "largest_force_left_ev_angstrom": 0.045, "structure_from_learned_potential": {"lattice_angstrom": [[10.923, 0.0, 0.0], [0.0, 10.923, 0.0], [0.0, 0.0, 10.923]], "sites_fractional": [["O", 0.6745, 0.3162, 0.9448], ["Ta", 0.6012, 0.764, 0.9388], ["O", 0.3135, 0.2656, 0.6041], ["O", 0.9334, 0.1386, 0.5517], ["O", 0.8424, 0.5941, 0.7914], ["O", 0.0681, 0.4991, 0.7839], ["O", 0.536, 0.4511, 0.491], ["O", 0.8954, 0.3759, 0.9791], ["Zr", 0.6056, 0.5455, 0.1388], ["Zr", 0.3608, 0.7294, 0.7844], ["Zr", 0.4479, 0.4376, 0.906], ["Zr", 0.2907, 0.9252, 0.2015], ["O", 0.7125, 0.8807, 0.271], ["O", 0.4757, 0.4367, 0.0834], ["O", 0.1428, 0.2748, 0.8539], ["Zr", 0.957, 0.4604, 0.6291], ["Zr", 0.0803, 0.731, 0.4852], ["Ta", 0.3361, 0.876, 0.5184], ["O", 0.2047, 0.7338, 0.8592], ["O", 0.7224, 0.4154, 0.211], ["O", 0.6882, 0.2659, 0.414], ["O", 0.1249, 0.264, 0.3421], ["O", 0.2941, 0.0417, 0.5577], ["Ta", 0.0609, 0.6866, 0.1502], ["O", 0.993, 0.8736, 0.8063], ["Zr", 0.2135, 0.3873, 0.7294], ["Zr", 0.7834, 0.2741, 0.106], ["Zr", 0.1204, 0.1077, 0.9327], ["O", 0.2659, 0.4647, 0.9117], ["O", 0.6949, 0.5893, 0.9826], ["O", 0.9346, 0.7971, 0.1667], ["O", 0.0188, 0.6155, 0.9929], ["Zr", 0.0316, 0.6989, 0.8241], ["Zr", 0.7982, 0.1823, 0.8304], ["O", 0.6616, 0.7745, 0.4953], ["Zr", 0.9459, 0.9934, 0.6708], ["O", 0.111, 0.2484, 0.0703], ["O", 0.0957, 0.541, 0.5148], ["Zr", 0.5786, 0.0748, 0.3327], ["O", 0.969, 0.1186, 0.816], ["O", 0.5487, 0.7226, 0.1274], ["O", 0.9198, 0.2432, 0.2244], ["O", 0.7114, 0.0337, 0.4639], ["O", 0.2843, 0.4251, 0.4075], ["Zr", 0.625, 0.9307, 0.6218], ["O", 0.8931, 0.7137, 0.4332], ["O", 0.4992, 0.9313, 0.4522], ["O", 0.921, 0.0239, 0.3041], ["O", 0.7191, 0.869, 0.0049], ["O", 0.5174, 0.0738, 0.6868], ["Zr", 0.0835, 0.418, 0.9857], ["O", 0.4505, 0.8358, 0.6542], ["Zr", 0.8541, 0.1863, 0.4028], ["Zr", 0.8421, 0.8836, 0.4146], ["O", 0.0847, 0.4853, 0.1663], ["O", 0.02, 0.9064, 0.5135], ["O", 0.9098, 0.3906, 0.4229], ["O", 0.4174, 0.6847, 0.4343], ["O", 0.8151, 0.8775, 0.6078], ["O", 0.7517, 0.0489, 0.7249], ["O", 0.6626, 0.7739, 0.765], ["Ta", 0.3662, 0.1373, 0.7174], ["Zr", 0.0848, 0.4458, 0.3547], ["O", 0.4632, 0.8524, 0.9006], ["O", 0.2172, 0.0587, 0.3138], ["Zr", 0.0759, 0.128, 0.2072], ["Ta", 0.3904, 0.5274, 0.499], ["Zr", 0.7106, 0.446, 0.4078], ["O", 0.7046, 0.1204, 0.2075], ["Zr", 0.2788, 0.2026, 0.4275], ["O", 0.2265, 0.041, 0.0797], ["O", 0.2444, 0.8377, 0.3768], ["O", 0.5998, 0.4673, 0.7791], ["Zr", 0.5659, 0.7776, 0.3227], ["O", 0.4396, 0.1891, 0.3545], ["O", 0.7767, 0.5231, 0.5624], ["Zr", 0.7833, 0.6924, 0.6309], ["O", 0.0818, 0.3332, 0.6143], ["O", 0.995, 0.0264, 0.0678], ["O", 0.2315, 0.7693, 0.6109], ["O", 0.3967, 0.2755, 0.8172], ["O", 0.6298, 0.5997, 0.3179], ["Ta", 0.7469, 0.4607, 0.8569], ["O", 0.3436, 0.538, 0.6678], ["O", 0.2007, 0.7778, 0.126], ["Zr", 0.8236, 0.9679, 0.1214], ["O", 0.0949, 0.6454, 0.3173], ["O", 0.83, 0.3486, 0.74], ["O", 0.256, 0.0485, 0.813], ["O", 0.976, 0.6783, 0.6428], ["O", 0.4704, 0.9389, 0.23], ["O", 0.4696, 0.6252, 0.891], ["O", 0.7908, 0.1143, 0.9987]]}, "structure_after_r2scan": {"lattice_angstrom": [[10.978, -0.473, 0.005], [-0.473, 10.833, 0.126], [0.005, 0.126, 10.898]], "sites_fractional": [["O", 0.687, 0.2796, 0.9559], ["Ta", 0.6081, 0.7576, 0.9312], ["O", 0.2845, 0.2604, 0.5991], ["O", 0.9497, 0.1479, 0.584], ["O", 0.8526, 0.573, 0.7866], ["O", 0.0623, 0.4804, 0.7937], ["O", 0.5141, 0.4696, 0.4828], ["O", 0.8932, 0.3809, 0.9922], ["Zr", 0.6095, 0.5442, 0.1428], ["Zr", 0.3708, 0.723, 0.7723], ["Zr", 0.442, 0.4257, 0.9056], ["Zr", 0.2779, 0.9339, 0.1755], ["O", 0.7316, 0.8824, 0.2641], ["O", 0.48, 0.425, 0.0794], ["O", 0.1083, 0.2645, 0.8438], ["Zr", 0.9324, 0.4517, 0.6396], ["Zr", 0.0793, 0.7415, 0.4737], ["Ta", 0.3428, 0.876, 0.4963], ["O", 0.218, 0.7395, 0.8527], ["O", 0.7166, 0.4239, 0.2273], ["O", 0.6946, 0.2817, 0.4425], ["O", 0.0939, 0.2508, 0.3759], ["O", 0.2966, 0.0428, 0.5287], ["Ta", 0.0509, 0.6607, 0.1539], ["O", 0.964, 0.8136, 0.7602], ["Zr", 0.2054, 0.3804, 0.7299], ["Zr", 0.7672, 0.2693, 0.1299], ["Zr", 0.128, 0.0979, 0.9412], ["O", 0.2627, 0.4575, 0.904], ["O", 0.7043, 0.5745, 0.9831], ["O", 0.926, 0.7678, 0.1455], ["O", 0.0279, 0.6025, 0.9893], ["Zr", 0.0525, 0.6713, 0.8144], ["Zr", 0.8059, 0.1548, 0.8592], ["O", 0.6686, 0.806, 0.4953], ["Zr", 0.0014, 0.9935, 0.6717], ["O", 0.119, 0.2419, 0.0698], ["O", 0.1977, 0.5952, 0.452], ["Zr", 0.5819, 0.1316, 0.3778], ["O", 0.9602, 0.0596, 0.8444], ["O", 0.5649, 0.7207, 0.1092], ["O", 0.9113, 0.2662, 0.2434], ["O", 0.7289, 0.0601, 0.4786], ["O", 0.285, 0.4075, 0.3903], ["Zr", 0.6268, 0.942, 0.6298], ["O", 0.8869, 0.738, 0.4635], ["O", 0.5088, 0.954, 0.4403], ["O", 0.9155, 0.0413, 0.312], ["O", 0.7409, 0.8661, 0.9845], ["O", 0.4965, 0.0856, 0.6609], ["Zr", 0.08, 0.4094, 0.9869], ["O", 0.4552, 0.837, 0.6417], ["Zr", 0.8707, 0.2085, 0.4328], ["Zr", 0.8352, 0.9062, 0.4313], ["O", 0.1013, 0.4793, 0.173], ["O", 0.0349, 0.9212, 0.5069], ["O", 0.9114, 0.4011, 0.4518], ["O", 0.42, 0.7065, 0.428], ["O", 0.8242, 0.9146, 0.6244], ["O", 0.6985, 0.0444, 0.7726], ["O", 0.6712, 0.7598, 0.7589], ["Ta", 0.344, 0.1303, 0.6977], ["Zr", 0.095, 0.4495, 0.3738], ["O", 0.482, 0.8475, 0.8839], ["O", 0.219, 0.0848, 0.2732], ["Zr", 0.0522, 0.146, 0.2189], ["Ta", 0.3641, 0.5425, 0.4869], ["Zr", 0.6887, 0.4694, 0.4238], ["O", 0.6536, 0.145, 0.2182], ["Zr", 0.2728, 0.2067, 0.414], ["O", 0.2724, 0.0263, 0.017], ["O", 0.227, 0.8473, 0.3703], ["O", 0.6001, 0.4333, 0.7986], ["Zr", 0.5669, 0.7954, 0.3131], ["O", 0.4392, 0.2242, 0.358], ["O", 0.7695, 0.5385, 0.5727], ["Zr", 0.8138, 0.7158, 0.6489], ["O", 0.0996, 0.4041, 0.5799], ["O", 0.035, 0.0027, 0.0924], ["O", 0.2325, 0.7849, 0.6054], ["O", 0.3658, 0.2618, 0.8134], ["O", 0.6252, 0.6162, 0.316], ["Ta", 0.7505, 0.4411, 0.8735], ["O", 0.339, 0.5424, 0.6613], ["O", 0.1891, 0.7649, 0.1387], ["Zr", 0.847, 0.9314, 0.1179], ["O", 0.0212, 0.623, 0.3259], ["O", 0.8295, 0.3265, 0.7549], ["O", 0.1949, 0.0403, 0.7604], ["O", 0.0086, 0.6348, 0.6226], ["O", 0.4409, 0.8971, 0.2223], ["O", 0.4762, 0.615, 0.8793], ["O", 0.8282, 0.111, 0.0451]]}, "run_times": ["r²SCAN and HSE06 on the channel's crystal in our DFT code (8 atoms): 120 s on 16 vCPUs (Intel Xeon).", "melt, quench and vibrations of the glass with PET-MAD, 6 runs (93 atoms): 1,764 to 1,951 s each on 4 vCPUs (AMD EPYC).", "r²SCAN relaxation of the glass in our DFT code, 6 runs (93 atoms): 109 to 373 s each on 16 vCPUs (AMD EPYC, Intel Xeon).", "levels of the glass in our DFT code, once with HSE06 and twice with dielectric-dependent PBE0, 6 runs (93 atoms): 173 to 375 s each on 16 vCPUs (AMD EPYC).", "melt and quench of the insulator on the channel with PET-MAD, 10 runs (228 atoms): 988 to 1,588 s each on 16 vCPUs (AMD EPYC, Intel Xeon).", "r²SCAN relaxation of the stack in our DFT code, 10 runs (228 atoms): 151 to 380 s each on 16 vCPUs (AMD EPYC, Intel Xeon)."]}